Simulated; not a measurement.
{"material": "amorphous Ba₀.₈La₀.₂O₁.₁ on GaN", "family": "amorphous insulators on GaN and silicon carbide", "design": {"channel": "GaN", "host": "Ba", "guest": "La", "share": 0.2, "nitrogen": 0}, "what": "one periodic stack of amorphous Ba₀.₈La₀.₂O₁.₁ and GaN(0001), with two interfaces", "formula": "Ba32Ga120La8H18N120O53", "method": "Quenched from the melt with the learned potential PET-MAD, and partly relaxed in r²SCAN with the channel's inner planes held. The barriers use this stack's line-up, HSE06 edges for the channel, and dielectric-dependent PBE0 edges for the vibrating glass. The channel is two mirrored halves, whose backs are capped with hydrogen and face each other across a gap.", "check_against_measurements": {"summary": "Barriers for holes were compared with 18 photoemission values from three groups, mostly of simple oxides on GaN. A change of insulator within one group's values was 0.63 eV off, against 1.03 eV for predicting no change, but among the metal oxides alone it was hardly better than predicting no change. Barriers for electrons failed the same check (1.6 eV off, no better than no change), and oxynitrides, the interface's own dipole and the other properties are unchecked.", "properties": {"barrier for holes": {"bar": "missed, with an error in a change of 0.63 eV, where 0.5 was allowed and predicting no change gives 1.03", "least_change_taken_as_resolved": "0.65 eV"}}, "failed": {"barrier for electrons": "an error in a change of 1.63 eV, against a bar of 0.50 and 1.60 for predicting no change"}}, "known_limit": "Against 12 measured cases on GaN and SiC, ten of this method's conduction edges were within about 0.8 eV, as often high as low. MgO's was about 3 eV too low, and that of an oxide of Al and Ti 1.5 eV too high. So a change in the barrier for electrons between insulators was no better than predicting none.", "caveats": ["By our own rule, a cell is partly crystallised if its cations' strongest Bragg peak is over half a perfect crystal's. Glassy ones have 0.15 to 0.4 of it, and some lie between.", "The hybrid's gaps of these glasses can miss those of real films by about 2 eV either way. Silica's is 9.9 eV against a measured 8.9 (Afanas'ev and Stesmans, 2000), and MgO's barriers on GaN are 2.3 eV for holes and 0.1 for electrons, against a measured 1.2 and 2.8 (Supardan and colleagues, 2019)."], "quench_ps": 13.8, "partly_crystallised": false, "strongest_bragg_peak_of_the_cations": 0.283, "barriers_ev": {"electrons": 1.103, "holes": -0.053}, "r2scan_gap_at_one_k_point_ev": 1.756, "largest_force_left_ev_angstrom": 0.101, "structure_from_learned_potential": {"lattice_angstrom": [[9.567, 5.524, 0.0], [-9.567, 5.524, 0.0], [0.0, 0.0, 50.357]], "sites_fractional": [["Ga", 0.9996, 0.4984, 0.5597], ["Ga", 0.1615, 0.8281, 0.559], ["Ga", 0.0062, 0.9998, 0.546], ["Ga", 0.1505, 0.3205, 0.5593], ["Ga", 0.3375, 0.6736, 0.5591], ["Ga", 0.3386, 0.1687, 0.5596], ["Ga", 0.4926, 0.5019, 0.5595], ["Ga", 0.6732, 0.8537, 0.5553], ["Ga", 0.5003, 0.0013, 0.5489], ["Ga", 0.6698, 0.3407, 0.5603], ["Ga", 0.8293, 0.681, 0.5595], ["Ga", 0.8206, 0.1455, 0.5546], ["N", 0.1668, 0.6655, 0.5456], ["N", 0.3303, 0.998, 0.545], ["N", 0.1737, 0.1688, 0.544], ["N", 0.3213, 0.4953, 0.5465], ["N", 0.5006, 0.8352, 0.5424], ["N", 0.5018, 0.3375, 0.5459], ["N", 0.6592, 0.6738, 0.5457], ["N", 0.8413, 0.9991, 0.5398], ["N", 0.6666, 0.1714, 0.5441], ["N", 0.8345, 0.51, 0.547], ["N", 0.0011, 0.8304, 0.543], ["N", 0.9865, 0.324, 0.5452], ["Ga", 0.1668, 0.6659, 0.5066], ["Ga", 0.3301, 0.9996, 0.5053], ["Ga", 0.1714, 0.1713, 0.5047], ["Ga", 0.332, 0.4996, 0.507], ["Ga", 0.4991, 0.8308, 0.504], ["Ga", 0.5011, 0.3346, 0.5068], ["Ga", 0.6655, 0.6666, 0.5064], ["Ga", 0.8322, 0.9998, 0.5022], ["Ga", 0.6685, 0.1703, 0.5046], ["Ga", 0.834, 0.5015, 0.5073], ["Ga", 0.9996, 0.8288, 0.5043], ["Ga", 0.9994, 0.3335, 0.5062], ["N", 0.0, 0.5, 0.4929], ["N", 0.1667, 0.8333, 0.4929], ["N", 0.0, 0.0, 0.4929], ["N", 0.1667, 0.3333, 0.4929], ["N", 0.3333, 0.6667, 0.4929], ["N", 0.3333, 0.1667, 0.4929], ["N", 0.5, 0.5, 0.4929], ["N", 0.6667, 0.8333, 0.4929], ["N", 0.5, 0.0, 0.4929], ["N", 0.6667, 0.3333, 0.4929], ["N", 0.8333, 0.6667, 0.4929], ["N", 0.8333, 0.1667, 0.4929], ["Ga", 0.0, 0.5, 0.454], ["Ga", 0.1667, 0.8333, 0.454], ["Ga", 0.0, 0.0, 0.454], ["Ga", 0.1667, 0.3333, 0.454], ["Ga", 0.3333, 0.6667, 0.454], ["Ga", 0.3333, 0.1667, 0.454], ["Ga", 0.5, 0.5, 0.454], ["Ga", 0.6667, 0.8333, 0.454], ["Ga", 0.5, 0.0, 0.454], ["Ga", 0.6667, 0.3333, 0.454], ["Ga", 0.8333, 0.6667, 0.454], ["Ga", 0.8333, 0.1667, 0.454], ["N", 0.1667, 0.6667, 0.4413], ["N", 0.3333, 1.0, 0.4413], ["N", 0.1667, 0.1667, 0.4413], ["N", 0.3333, 0.5, 0.4413], ["N", 0.5, 0.8333, 0.4413], ["N", 0.5, 0.3333, 0.4413], ["N", 0.6667, 0.6667, 0.4413], ["N", 0.8333, 1.0, 0.4413], ["N", 0.6667, 0.1667, 0.4413], ["N", 0.8333, 0.5, 0.4413], ["N", 0.0, 0.8333, 0.4413], ["N", 1.0, 0.3333, 0.4413], ["Ga", 0.1667, 0.6667, 0.4025], ["Ga", 0.3333, 1.0, 0.4025], ["Ga", 0.1667, 0.1667, 0.4025], ["Ga", 0.3333, 0.5, 0.4025], ["Ga", 0.5, 0.8333, 0.4025], ["Ga", 0.5, 0.3333, 0.4025], ["Ga", 0.6667, 0.6667, 0.4025], ["Ga", 0.8333, 1.0, 0.4025], ["Ga", 0.6667, 0.1667, 0.4025], ["Ga", 0.8333, 0.5, 0.4025], ["Ga", 0.0, 0.8333, 0.4025], ["Ga", 1.0, 0.3333, 0.4025], ["N", 0.0, 0.5, 0.3897], ["N", 0.1667, 0.8333, 0.3897], ["N", 0.0, 0.0, 0.3897], ["N", 0.1667, 0.3333, 0.3897], ["N", 0.3333, 0.6667, 0.3897], ["N", 0.3333, 0.1667, 0.3897], ["N", 0.5, 0.5, 0.3897], ["N", 0.6667, 0.8333, 0.3897], ["N", 0.5, 0.0, 0.3897], ["N", 0.6667, 0.3333, 0.3897], ["N", 0.8333, 0.6667, 0.3897], ["N", 0.8333, 0.1667, 0.3897], ["Ga", 0.0, 0.5, 0.3509], ["Ga", 0.1667, 0.8333, 0.3509], ["Ga", 0.0, 0.0, 0.3509], ["Ga", 0.1667, 0.3333, 0.3509], ["Ga", 0.3333, 0.6667, 0.3509], ["Ga", 0.3333, 0.1667, 0.3509], ["Ga", 0.5, 0.5, 0.3509], ["Ga", 0.6667, 0.8333, 0.3509], ["Ga", 0.5, 0.0, 0.3509], ["Ga", 0.6667, 0.3333, 0.3509], ["Ga", 0.8333, 0.6667, 0.3509], ["Ga", 0.8333, 0.1667, 0.3509], ["N", 0.1667, 0.6667, 0.3382], ["N", 0.3333, 1.0, 0.3382], ["N", 0.1667, 0.1667, 0.3382], ["N", 0.3333, 0.5, 0.3382], ["N", 0.5, 0.8333, 0.3382], ["N", 0.5, 0.3333, 0.3382], ["N", 0.6667, 0.6667, 0.3382], ["N", 0.8333, 1.0, 0.3382], ["N", 0.6667, 0.1667, 0.3382], ["N", 0.8333, 0.5, 0.3382], ["N", 0.0, 0.8333, 0.3382], ["N", 1.0, 0.3333, 0.3382], ["H", 0.3333, 1.0, 0.3179], ["H", 0.1667, 0.1667, 0.3179], ["H", 0.3333, 0.5, 0.3179], ["H", 0.5, 0.8333, 0.3179], ["H", 0.6667, 0.6667, 0.3179], ["H", 0.6667, 0.1667, 0.3179], ["H", 0.8333, 0.5, 0.3179], ["H", 0.0, 0.8333, 0.3179], ["H", 1.0, 0.3333, 0.3179], ["Ga", 0.9935, 0.4916, 0.9973], ["Ga", 0.1596, 0.8259, 0.0103], ["Ga", 0.0173, 0.9998, 0.9974], ["Ga", 0.1746, 0.3386, 0.9966], ["Ga", 0.3344, 0.6806, 0.9963], ["Ga", 0.3482, 0.1586, 0.0019], ["Ga", 0.5027, 0.497, 0.9981], ["Ga", 0.6651, 0.8332, 0.9972], ["Ga", 0.4924, 0.01, 0.0019], ["Ga", 0.6662, 0.3296, 0.0078], ["Ga", 0.83, 0.667, 0.9992], ["Ga", 0.8379, 0.16, 0.9988], ["N", 0.1601, 0.6577, 0.0125], ["N", 0.3247, 0.9901, 0.0169], ["N", 0.1808, 0.1718, 0.0108], ["N", 0.3383, 0.5098, 0.01], ["N", 0.5016, 0.8434, 0.0114], ["N", 0.5008, 0.3317, 0.0146], ["N", 0.664, 0.6664, 0.012], ["N", 0.8421, 0.995, 0.0108], ["N", 0.6711, 0.1643, 0.0135], ["N", 0.8327, 0.4994, 0.0126], ["N", 0.9948, 0.8291, 0.0143], ["N", 0.0027, 0.3309, 0.0113], ["Ga", 0.1666, 0.662, 0.0521], ["Ga", 0.3341, 0.0007, 0.0546], ["Ga", 0.1676, 0.1678, 0.0505], ["Ga", 0.3339, 0.5013, 0.0498], ["Ga", 0.5005, 0.8336, 0.0506], ["Ga", 0.4987, 0.3343, 0.053], ["Ga", 0.6657, 0.6668, 0.0507], ["Ga", 0.8342, 0.9983, 0.0502], ["Ga", 0.6682, 0.1647, 0.0527], ["Ga", 0.8358, 0.5025, 0.052], ["Ga", 0.9964, 0.8336, 0.0529], ["Ga", 0.0008, 0.3327, 0.0504], ["N", 0.0, 0.5, 0.0643], ["N", 0.1667, 0.8333, 0.0643], ["N", 0.0, 0.0, 0.0643], ["N", 0.1667, 0.3333, 0.0643], ["N", 0.3333, 0.6667, 0.0643], ["N", 0.3333, 0.1667, 0.0643], ["N", 0.5, 0.5, 0.0643], ["N", 0.6667, 0.8333, 0.0643], ["N", 0.5, 0.0, 0.0643], ["N", 0.6667, 0.3333, 0.0643], ["N", 0.8333, 0.6667, 0.0643], ["N", 0.8333, 0.1667, 0.0643], ["Ga", 0.0, 0.5, 0.1032], ["Ga", 0.1667, 0.8333, 0.1032], ["Ga", 0.0, 0.0, 0.1032], ["Ga", 0.1667, 0.3333, 0.1032], ["Ga", 0.3333, 0.6667, 0.1032], ["Ga", 0.3333, 0.1667, 0.1032], ["Ga", 0.5, 0.5, 0.1032], ["Ga", 0.6667, 0.8333, 0.1032], ["Ga", 0.5, 0.0, 0.1032], ["Ga", 0.6667, 0.3333, 0.1032], ["Ga", 0.8333, 0.6667, 0.1032], ["Ga", 0.8333, 0.1667, 0.1032], ["N", 0.1667, 0.6667, 0.1159], ["N", 0.3333, 1.0, 0.1159], ["N", 0.1667, 0.1667, 0.1159], ["N", 0.3333, 0.5, 0.1159], ["N", 0.5, 0.8333, 0.1159], ["N", 0.5, 0.3333, 0.1159], ["N", 0.6667, 0.6667, 0.1159], ["N", 0.8333, 1.0, 0.1159], ["N", 0.6667, 0.1667, 0.1159], ["N", 0.8333, 0.5, 0.1159], ["N", 0.0, 0.8333, 0.1159], ["N", 1.0, 0.3333, 0.1159], ["Ga", 0.1667, 0.6667, 0.1547], ["Ga", 0.3333, 1.0, 0.1547], ["Ga", 0.1667, 0.1667, 0.1547], ["Ga", 0.3333, 0.5, 0.1547], ["Ga", 0.5, 0.8333, 0.1547], ["Ga", 0.5, 0.3333, 0.1547], ["Ga", 0.6667, 0.6667, 0.1547], ["Ga", 0.8333, 1.0, 0.1547], ["Ga", 0.6667, 0.1667, 0.1547], ["Ga", 0.8333, 0.5, 0.1547], ["Ga", 0.0, 0.8333, 0.1547], ["Ga", 1.0, 0.3333, 0.1547], ["N", 0.0, 0.5, 0.1674], ["N", 0.1667, 0.8333, 0.1674], ["N", 0.0, 0.0, 0.1674], ["N", 0.1667, 0.3333, 0.1674], ["N", 0.3333, 0.6667, 0.1674], ["N", 0.3333, 0.1667, 0.1674], ["N", 0.5, 0.5, 0.1674], ["N", 0.6667, 0.8333, 0.1674], ["N", 0.5, 0.0, 0.1674], ["N", 0.6667, 0.3333, 0.1674], ["N", 0.8333, 0.6667, 0.1674], ["N", 0.8333, 0.1667, 0.1674], ["Ga", 0.0, 0.5, 0.2063], ["Ga", 0.1667, 0.8333, 0.2063], ["Ga", 0.0, 0.0, 0.2063], ["Ga", 0.1667, 0.3333, 0.2063], ["Ga", 0.3333, 0.6667, 0.2063], ["Ga", 0.3333, 0.1667, 0.2063], ["Ga", 0.5, 0.5, 0.2063], ["Ga", 0.6667, 0.8333, 0.2063], ["Ga", 0.5, 0.0, 0.2063], ["Ga", 0.6667, 0.3333, 0.2063], ["Ga", 0.8333, 0.6667, 0.2063], ["Ga", 0.8333, 0.1667, 0.2063], ["N", 0.1667, 0.6667, 0.219], ["N", 0.3333, 1.0, 0.219], ["N", 0.1667, 0.1667, 0.219], ["N", 0.3333, 0.5, 0.219], ["N", 0.5, 0.8333, 0.219], ["N", 0.5, 0.3333, 0.219], ["N", 0.6667, 0.6667, 0.219], ["N", 0.8333, 1.0, 0.219], ["N", 0.6667, 0.1667, 0.219], ["N", 0.8333, 0.5, 0.219], ["N", 0.0, 0.8333, 0.219], ["N", 1.0, 0.3333, 0.219], ["H", 0.3333, 1.0, 0.2393], ["H", 0.1667, 0.1667, 0.2393], ["H", 0.3333, 0.5, 0.2393], ["H", 0.5, 0.8333, 0.2393], ["H", 0.6667, 0.6667, 0.2393], ["H", 0.6667, 0.1667, 0.2393], ["H", 0.8333, 0.5, 0.2393], ["H", 0.0, 0.8333, 0.2393], ["H", 1.0, 0.3333, 0.2393], ["La", 0.3797, 0.8558, 0.6857], ["La", 0.9841, 0.3087, 0.9332], ["O", 0.1695, 0.7276, 0.6622], ["O", 0.3533, 0.3944, 0.6525], ["O", 0.1276, 0.7049, 0.8477], ["O", 0.0133, 0.486, 0.5957], ["O", 0.4, 0.9246, 0.7672], ["Ba", 0.1628, 0.717, 0.7536], ["O", 0.4507, 0.335, 0.7173], ["O", 0.7709, 0.7936, 0.7148], ["O", 0.9886, 0.1385, 0.9066], ["Ba", 0.7152, 0.5658, 0.7472], ["O", 0.4387, 0.1366, 0.6536], ["O", 0.8482, 0.6749, 0.9635], ["Ba", 0.9585, 0.5123, 0.8783], ["Ba", 0.8431, 0.2413, 0.6144], ["La", 0.7159, 0.4623, 0.9381], ["O", 0.4825, 0.5057, 0.5957], ["Ba", 0.1525, 0.9563, 0.8504], ["Ba", 0.9733, 0.7685, 0.6889], ["Ba", 0.626, 0.7547, 0.617], ["Ba", 0.5418, 0.5889, 0.6831], ["O", 0.0483, 0.2348, 0.7169], ["Ba", 0.2917, 0.4046, 0.7419], ["O", 0.7443, 0.2774, 0.9154], ["Ba", 0.8365, 0.0387, 0.6851], ["Ba", 0.0689, 0.021, 0.6112], ["O", 0.0155, 0.4644, 0.7807], ["La", 0.5023, 0.3427, 0.6243], ["O", 0.1786, 0.3403, 0.9602], ["O", 0.5618, 0.6375, 0.7742], ["O", 0.8167, 0.1409, 0.963], ["La", 0.6628, 0.6015, 0.8733], ["Ba", 0.8092, 0.9924, 0.8669], ["O", 0.5129, 0.4547, 0.9635], ["Ba", 0.8422, 0.2969, 0.7497], ["O", 0.2292, 0.2235, 0.7761], ["O", 0.3261, 0.68, 0.7176], ["O", 0.9972, 0.9795, 0.6591], ["La", 0.2032, 0.2916, 0.8781], ["Ba", 0.0696, 0.4638, 0.6894], ["Ba", 0.8542, 0.8776, 0.9341], ["O", 0.4142, 0.4788, 0.8522], ["O", 0.9008, 0.7541, 0.7787], ["O", 0.3355, 0.1501, 0.5955], ["Ba", 0.2486, 0.1694, 0.6809], ["O", 0.5982, 0.8792, 0.831], ["La", 0.4238, 0.1184, 0.7423], ["O", 0.8645, 0.2753, 0.6624], ["O", 0.0787, 0.983, 0.9641], ["Ba", 0.382, 0.6932, 0.8569], ["O", 0.9709, 0.4906, 0.9612], ["O", 0.2744, 0.1308, 0.8912], ["O", 0.5473, 0.43, 0.9071], ["O", 0.0619, 0.1628, 0.845], ["O", 0.7202, 0.9982, 0.5833], ["Ba", 0.4507, 0.3446, 0.8104], ["O", 0.6399, 0.8225, 0.9612], ["O", 0.8641, 0.635, 0.9074], ["O", 0.1432, 0.8348, 0.5948], ["O", 0.6781, 0.328, 0.5963], ["O", 0.1582, 0.4632, 0.8982], ["Ba", 0.6627, 0.2978, 0.6834], ["O", 0.9002, 0.5048, 0.7164], ["Ba", 0.0956, 0.7384, 0.9447], ["O", 0.3895, 0.7252, 0.5938], ["Ba", 0.5939, 0.0186, 0.9401], ["Ba", 0.9246, 0.5945, 0.8137], ["O", 0.7199, 0.4491, 0.8489], ["O", 0.8196, 0.0237, 0.7795], ["Ba", 0.9354, 0.6267, 0.6219], ["Ba", 0.549, 0.0545, 0.8064], ["Ba", 0.431, 0.5995, 0.9352], ["O", 0.3204, 0.7305, 0.962], ["O", 0.5549, 0.059, 0.7132], ["Ba", 0.0087, 0.9907, 0.7499], ["O", 0.4011, 0.1207, 0.8332], ["O", 0.8281, 0.7902, 0.8436], ["O", 0.8367, 0.7504, 0.5931], ["O", 0.6092, 0.2732, 0.7698], ["Ba", 0.2891, 0.1981, 0.9406], ["Ba", 0.2454, 0.491, 0.6187], ["Ba", 0.5346, 0.2296, 0.8777], ["O", 0.4544, 0.1149, 0.9736], ["Ba", 0.3713, 0.9382, 0.6176], ["O", 0.0954, 0.2591, 0.5936], ["Ba", 0.0415, 0.2462, 0.8009], ["Ba", 0.5649, 0.8411, 0.7449], ["La", 0.7301, 0.8084, 0.8036], ["O", 0.5333, 0.8151, 0.6618], ["O", 0.6876, 0.5243, 0.6529], ["O", 0.6135, 0.7714, 0.8948], ["O", 0.1938, 0.9407, 0.7209]]}, "structure_after_r2scan": {"lattice_angstrom": [[9.567, 5.524, 0.0], [-9.567, 5.524, 0.0], [0.0, 0.0, 50.357]], "sites_fractional": [["Ga", 0.9987, 0.4984, 0.5596], ["Ga", 0.1598, 0.8275, 0.5592], ["Ga", 0.0053, 0.9997, 0.5468], ["Ga", 0.1499, 0.3205, 0.5592], ["Ga", 0.3361, 0.6736, 0.5595], ["Ga", 0.3369, 0.168, 0.5599], ["Ga", 0.4913, 0.5015, 0.5596], ["Ga", 0.6737, 0.8527, 0.5556], ["Ga", 0.5003, 0.0003, 0.5506], ["Ga", 0.669, 0.3416, 0.5603], ["Ga", 0.8278, 0.6804, 0.5594], ["Ga", 0.8214, 0.1464, 0.5551], ["N", 0.166, 0.6658, 0.5455], ["N", 0.3304, 0.9975, 0.5453], ["N", 0.1726, 0.1684, 0.5439], ["N", 0.3204, 0.4956, 0.5464], ["N", 0.5008, 0.835, 0.5428], ["N", 0.5005, 0.337, 0.5459], ["N", 0.6581, 0.673, 0.5455], ["N", 0.8408, 0.9995, 0.5399], ["N", 0.666, 0.171, 0.5445], ["N", 0.8341, 0.5103, 0.5467], ["N", 0.9998, 0.8306, 0.543], ["N", 0.9863, 0.3244, 0.5449], ["Ga", 0.1667, 0.666, 0.5068], ["Ga", 0.3308, 0.9996, 0.5058], ["Ga", 0.1711, 0.171, 0.505], ["Ga", 0.3316, 0.4997, 0.5072], ["Ga", 0.4991, 0.8313, 0.5045], ["Ga", 0.5008, 0.3346, 0.507], ["Ga", 0.6651, 0.6665, 0.5066], ["Ga", 0.8324, 0.9999, 0.5025], ["Ga", 0.6679, 0.1698, 0.5052], ["Ga", 0.8339, 0.5017, 0.5074], ["Ga", 0.9996, 0.8293, 0.5046], ["Ga", 0.999, 0.3334, 0.5063], ["N", 0.0, 0.5, 0.4929], ["N", 0.1667, 0.8333, 0.4929], ["N", 0.0, 0.0, 0.4929], ["N", 0.1667, 0.3333, 0.4929], ["N", 0.3333, 0.6667, 0.4929], ["N", 0.3333, 0.1667, 0.4929], ["N", 0.5, 0.5, 0.4929], ["N", 0.6667, 0.8333, 0.4929], ["N", 0.5, 0.0, 0.4929], ["N", 0.6667, 0.3333, 0.4929], ["N", 0.8333, 0.6667, 0.4929], ["N", 0.8333, 0.1667, 0.4929], ["Ga", 0.0, 0.5, 0.454], ["Ga", 0.1667, 0.8333, 0.454], ["Ga", 0.0, 0.0, 0.454], ["Ga", 0.1667, 0.3333, 0.454], ["Ga", 0.3333, 0.6667, 0.454], ["Ga", 0.3333, 0.1667, 0.454], ["Ga", 0.5, 0.5, 0.454], ["Ga", 0.6667, 0.8333, 0.454], ["Ga", 0.5, 0.0, 0.454], ["Ga", 0.6667, 0.3333, 0.454], ["Ga", 0.8333, 0.6667, 0.454], ["Ga", 0.8333, 0.1667, 0.454], ["N", 0.1667, 0.6667, 0.4413], ["N", 0.3333, 1.0, 0.4413], ["N", 0.1667, 0.1667, 0.4413], ["N", 0.3333, 0.5, 0.4413], ["N", 0.5, 0.8333, 0.4413], ["N", 0.5, 0.3333, 0.4413], ["N", 0.6667, 0.6667, 0.4413], ["N", 0.8333, 1.0, 0.4413], ["N", 0.6667, 0.1667, 0.4413], ["N", 0.8333, 0.5, 0.4413], ["N", 0.0, 0.8333, 0.4413], ["N", 1.0, 0.3333, 0.4413], ["Ga", 0.1667, 0.6667, 0.4025], ["Ga", 0.3333, 1.0, 0.4025], ["Ga", 0.1667, 0.1667, 0.4025], ["Ga", 0.3333, 0.5, 0.4025], ["Ga", 0.5, 0.8333, 0.4025], ["Ga", 0.5, 0.3333, 0.4025], ["Ga", 0.6667, 0.6667, 0.4025], ["Ga", 0.8333, 1.0, 0.4025], ["Ga", 0.6667, 0.1667, 0.4025], ["Ga", 0.8333, 0.5, 0.4025], ["Ga", 0.0, 0.8333, 0.4025], ["Ga", 1.0, 0.3333, 0.4025], ["N", 0.0, 0.5, 0.3897], ["N", 0.1667, 0.8333, 0.3897], ["N", 0.0, 0.0, 0.3897], ["N", 0.1667, 0.3333, 0.3897], ["N", 0.3333, 0.6667, 0.3897], ["N", 0.3333, 0.1667, 0.3897], ["N", 0.5, 0.5, 0.3897], ["N", 0.6667, 0.8333, 0.3897], ["N", 0.5, 0.0, 0.3897], ["N", 0.6667, 0.3333, 0.3897], ["N", 0.8333, 0.6667, 0.3897], ["N", 0.8333, 0.1667, 0.3897], ["Ga", 0.0, 0.5, 0.3509], ["Ga", 0.1667, 0.8333, 0.3509], ["Ga", 0.0, 0.0, 0.3509], ["Ga", 0.1667, 0.3333, 0.3509], ["Ga", 0.3333, 0.6667, 0.3509], ["Ga", 0.3333, 0.1667, 0.3509], ["Ga", 0.5, 0.5, 0.3509], ["Ga", 0.6667, 0.8333, 0.3509], ["Ga", 0.5, 0.0, 0.3509], ["Ga", 0.6667, 0.3333, 0.3509], ["Ga", 0.8333, 0.6667, 0.3509], ["Ga", 0.8333, 0.1667, 0.3509], ["N", 0.1667, 0.6667, 0.3382], ["N", 0.3333, 1.0, 0.3382], ["N", 0.1667, 0.1667, 0.3382], ["N", 0.3333, 0.5, 0.3382], ["N", 0.5, 0.8333, 0.3382], ["N", 0.5, 0.3333, 0.3382], ["N", 0.6667, 0.6667, 0.3382], ["N", 0.8333, 1.0, 0.3382], ["N", 0.6667, 0.1667, 0.3382], ["N", 0.8333, 0.5, 0.3382], ["N", 0.0, 0.8333, 0.3382], ["N", 1.0, 0.3333, 0.3382], ["H", 0.3333, 1.0, 0.3179], ["H", 0.1667, 0.1667, 0.3179], ["H", 0.3333, 0.5, 0.3179], ["H", 0.5, 0.8333, 0.3179], ["H", 0.6667, 0.6667, 0.3179], ["H", 0.6667, 0.1667, 0.3179], ["H", 0.8333, 0.5, 0.3179], ["H", 0.0, 0.8333, 0.3179], ["H", 1.0, 0.3333, 0.3179], ["Ga", 0.9935, 0.4915, 0.9975], ["Ga", 0.1606, 0.8277, 0.0091], ["Ga", 0.0172, 0.9993, 0.9975], ["Ga", 0.1739, 0.3381, 0.9968], ["Ga", 0.3343, 0.6803, 0.9962], ["Ga", 0.3477, 0.1594, 0.0015], ["Ga", 0.5026, 0.4971, 0.9981], ["Ga", 0.6655, 0.833, 0.9973], ["Ga", 0.493, 0.0099, 0.0014], ["Ga", 0.6647, 0.3282, 0.0067], ["Ga", 0.8296, 0.6664, 0.9992], ["Ga", 0.8382, 0.1602, 0.9988], ["N", 0.1603, 0.6591, 0.0125], ["N", 0.3257, 0.9912, 0.0166], ["N", 0.1802, 0.1715, 0.0111], ["N", 0.3381, 0.5097, 0.0102], ["N", 0.5019, 0.8434, 0.0115], ["N", 0.5005, 0.3314, 0.0145], ["N", 0.664, 0.6662, 0.0123], ["N", 0.8425, 0.9951, 0.011], ["N", 0.6713, 0.1642, 0.0134], ["N", 0.8317, 0.4981, 0.0126], ["N", 0.995, 0.8286, 0.0144], ["N", 0.0027, 0.331, 0.0116], ["Ga", 0.1664, 0.6626, 0.0517], ["Ga", 0.3339, 0.0006, 0.0542], ["Ga", 0.1679, 0.1679, 0.0503], ["Ga", 0.3339, 0.5015, 0.0496], ["Ga", 0.5005, 0.8339, 0.0504], ["Ga", 0.4989, 0.3343, 0.0527], ["Ga", 0.6657, 0.6668, 0.0506], ["Ga", 0.8344, 0.9983, 0.0501], ["Ga", 0.6682, 0.1651, 0.0523], ["Ga", 0.8352, 0.5019, 0.0517], ["Ga", 0.9968, 0.8334, 0.0526], ["Ga", 0.0008, 0.3327, 0.0504], ["N", 0.0, 0.5, 0.0643], ["N", 0.1667, 0.8333, 0.0643], ["N", 0.0, 0.0, 0.0643], ["N", 0.1667, 0.3333, 0.0643], ["N", 0.3333, 0.6667, 0.0643], ["N", 0.3333, 0.1667, 0.0643], ["N", 0.5, 0.5, 0.0643], ["N", 0.6667, 0.8333, 0.0643], ["N", 0.5, 0.0, 0.0643], ["N", 0.6667, 0.3333, 0.0643], ["N", 0.8333, 0.6667, 0.0643], ["N", 0.8333, 0.1667, 0.0643], ["Ga", 0.0, 0.5, 0.1032], ["Ga", 0.1667, 0.8333, 0.1032], ["Ga", 0.0, 0.0, 0.1032], ["Ga", 0.1667, 0.3333, 0.1032], ["Ga", 0.3333, 0.6667, 0.1032], ["Ga", 0.3333, 0.1667, 0.1032], ["Ga", 0.5, 0.5, 0.1032], ["Ga", 0.6667, 0.8333, 0.1032], ["Ga", 0.5, 0.0, 0.1032], ["Ga", 0.6667, 0.3333, 0.1032], ["Ga", 0.8333, 0.6667, 0.1032], ["Ga", 0.8333, 0.1667, 0.1032], ["N", 0.1667, 0.6667, 0.1159], ["N", 0.3333, 1.0, 0.1159], ["N", 0.1667, 0.1667, 0.1159], ["N", 0.3333, 0.5, 0.1159], ["N", 0.5, 0.8333, 0.1159], ["N", 0.5, 0.3333, 0.1159], ["N", 0.6667, 0.6667, 0.1159], ["N", 0.8333, 1.0, 0.1159], ["N", 0.6667, 0.1667, 0.1159], ["N", 0.8333, 0.5, 0.1159], ["N", 0.0, 0.8333, 0.1159], ["N", 1.0, 0.3333, 0.1159], ["Ga", 0.1667, 0.6667, 0.1547], ["Ga", 0.3333, 1.0, 0.1547], ["Ga", 0.1667, 0.1667, 0.1547], ["Ga", 0.3333, 0.5, 0.1547], ["Ga", 0.5, 0.8333, 0.1547], ["Ga", 0.5, 0.3333, 0.1547], ["Ga", 0.6667, 0.6667, 0.1547], ["Ga", 0.8333, 1.0, 0.1547], ["Ga", 0.6667, 0.1667, 0.1547], ["Ga", 0.8333, 0.5, 0.1547], ["Ga", 0.0, 0.8333, 0.1547], ["Ga", 1.0, 0.3333, 0.1547], ["N", 0.0, 0.5, 0.1674], ["N", 0.1667, 0.8333, 0.1674], ["N", 0.0, 0.0, 0.1674], ["N", 0.1667, 0.3333, 0.1674], ["N", 0.3333, 0.6667, 0.1674], ["N", 0.3333, 0.1667, 0.1674], ["N", 0.5, 0.5, 0.1674], ["N", 0.6667, 0.8333, 0.1674], ["N", 0.5, 0.0, 0.1674], ["N", 0.6667, 0.3333, 0.1674], ["N", 0.8333, 0.6667, 0.1674], ["N", 0.8333, 0.1667, 0.1674], ["Ga", 0.0, 0.5, 0.2063], ["Ga", 0.1667, 0.8333, 0.2063], ["Ga", 0.0, 0.0, 0.2063], ["Ga", 0.1667, 0.3333, 0.2063], ["Ga", 0.3333, 0.6667, 0.2063], ["Ga", 0.3333, 0.1667, 0.2063], ["Ga", 0.5, 0.5, 0.2063], ["Ga", 0.6667, 0.8333, 0.2063], ["Ga", 0.5, 0.0, 0.2063], ["Ga", 0.6667, 0.3333, 0.2063], ["Ga", 0.8333, 0.6667, 0.2063], ["Ga", 0.8333, 0.1667, 0.2063], ["N", 0.1667, 0.6667, 0.219], ["N", 0.3333, 1.0, 0.219], ["N", 0.1667, 0.1667, 0.219], ["N", 0.3333, 0.5, 0.219], ["N", 0.5, 0.8333, 0.219], ["N", 0.5, 0.3333, 0.219], ["N", 0.6667, 0.6667, 0.219], ["N", 0.8333, 1.0, 0.219], ["N", 0.6667, 0.1667, 0.219], ["N", 0.8333, 0.5, 0.219], ["N", 0.0, 0.8333, 0.219], ["N", 1.0, 0.3333, 0.219], ["H", 0.3333, 1.0, 0.2393], ["H", 0.1667, 0.1667, 0.2393], ["H", 0.3333, 0.5, 0.2393], ["H", 0.5, 0.8333, 0.2393], ["H", 0.6667, 0.6667, 0.2393], ["H", 0.6667, 0.1667, 0.2393], ["H", 0.8333, 0.5, 0.2393], ["H", 0.0, 0.8333, 0.2393], ["H", 1.0, 0.3333, 0.2393], ["La", 0.3983, 0.863, 0.6866], ["La", 0.9859, 0.3096, 0.933], ["O", 0.1945, 0.7505, 0.661], ["O", 0.3566, 0.4067, 0.6532], ["O", 0.1359, 0.7088, 0.8489], ["O", 0.0091, 0.4842, 0.5954], ["O", 0.4114, 0.9313, 0.7669], ["Ba", 0.174, 0.7227, 0.7537], ["O", 0.4659, 0.3486, 0.7169], ["O", 0.7896, 0.8051, 0.715], ["O", 0.9916, 0.1383, 0.9075], ["Ba", 0.7302, 0.5773, 0.7469], ["O", 0.4451, 0.1486, 0.6539], ["O", 0.8478, 0.6745, 0.9637], ["Ba", 0.9607, 0.514, 0.8784], ["Ba", 0.8375, 0.2399, 0.6146], ["La", 0.7146, 0.462, 0.9376], ["O", 0.4779, 0.5062, 0.5955], ["Ba", 0.1579, 0.9597, 0.8499], ["Ba", 0.9967, 0.7825, 0.6894], ["Ba", 0.6182, 0.7551, 0.617], ["Ba", 0.555, 0.5947, 0.6836], ["O", 0.0583, 0.247, 0.7172], ["Ba", 0.3095, 0.4194, 0.7429], ["O", 0.7445, 0.2775, 0.9156], ["Ba", 0.8418, 0.0401, 0.685], ["Ba", 0.0606, 0.018, 0.6111], ["O", 0.0227, 0.4746, 0.7814], ["La", 0.4982, 0.3428, 0.6247], ["O", 0.1771, 0.3383, 0.9607], ["O", 0.5718, 0.6418, 0.7738], ["O", 0.8189, 0.1417, 0.9632], ["La", 0.6621, 0.604, 0.8729], ["Ba", 0.8104, 0.9942, 0.867], ["O", 0.5122, 0.4547, 0.9637], ["Ba", 0.8511, 0.3052, 0.7497], ["O", 0.2354, 0.2348, 0.7767], ["O", 0.3382, 0.6857, 0.7177], ["O", 0.0105, 0.9878, 0.6594], ["La", 0.2065, 0.2943, 0.8781], ["Ba", 0.0834, 0.4661, 0.6897], ["Ba", 0.854, 0.8777, 0.9336], ["O", 0.4174, 0.4805, 0.8524], ["O", 0.9094, 0.7635, 0.7793], ["O", 0.3292, 0.1496, 0.5957], ["Ba", 0.2572, 0.1812, 0.6821], ["O", 0.6015, 0.8805, 0.8315], ["La", 0.436, 0.125, 0.7421], ["O", 0.88, 0.2875, 0.6613], ["O", 0.0823, 0.9802, 0.9649], ["Ba", 0.3786, 0.6932, 0.8548], ["O", 0.9717, 0.4901, 0.9616], ["O", 0.2747, 0.129, 0.8913], ["O", 0.5464, 0.4321, 0.907], ["O", 0.0606, 0.1701, 0.8454], ["O", 0.7192, 0.9966, 0.5836], ["Ba", 0.4569, 0.3471, 0.8098], ["O", 0.6412, 0.8226, 0.9616], ["O", 0.8665, 0.6347, 0.9079], ["O", 0.1338, 0.8318, 0.5946], ["O", 0.6794, 0.3369, 0.5963], ["O", 0.1616, 0.4635, 0.899], ["Ba", 0.6755, 0.3095, 0.6836], ["O", 0.9123, 0.5117, 0.7156], ["Ba", 0.0925, 0.7366, 0.9443], ["O", 0.3823, 0.7253, 0.5941], ["Ba", 0.5984, 0.0192, 0.9396], ["Ba", 0.9293, 0.6023, 0.8141], ["O", 0.7249, 0.453, 0.8496], ["O", 0.8224, 0.0286, 0.7793], ["Ba", 0.9198, 0.6166, 0.6219], ["Ba", 0.5587, 0.0604, 0.8064], ["Ba", 0.4329, 0.6012, 0.9344], ["O", 0.3211, 0.7319, 0.9622], ["O", 0.5698, 0.0681, 0.7136], ["Ba", 0.0187, 0.0006, 0.7504], ["O", 0.4073, 0.124, 0.8331], ["O", 0.8323, 0.7929, 0.8439], ["O", 0.83, 0.748, 0.5928], ["O", 0.6166, 0.2791, 0.7703], ["Ba", 0.287, 0.1974, 0.9401], ["Ba", 0.2386, 0.488, 0.6191], ["Ba", 0.5379, 0.2335, 0.8772], ["O", 0.46, 0.1185, 0.9735], ["Ba", 0.3521, 0.9283, 0.6206], ["O", 0.091, 0.2575, 0.5931], ["Ba", 0.0455, 0.2544, 0.8009], ["Ba", 0.5816, 0.8533, 0.7453], ["La", 0.737, 0.814, 0.8035], ["O", 0.56, 0.8294, 0.6632], ["O", 0.6875, 0.5198, 0.6521], ["O", 0.6221, 0.7783, 0.8963], ["O", 0.2039, 0.9493, 0.7214]]}, "definitions": "The barrier for holes is the channel's valence edge less the insulator's, and that for electrons is the insulator's conduction edge less the channel's. By our own rule, the glass's valence edge passes over one filled level for every 20 anions, which in oxides usually puts it 0.2 to 0.7 eV under the highest, and with nitrogen can put it further. Its conduction edge passes over up to as many empty levels that are spread over fewer than ten atoms.", "run_times": ["r²SCAN and HSE06 on the channel's crystal (4 atoms): 11 s on 16 vCPUs (Intel Xeon).", "melt, quench and vibrations of the glass with PET-MAD, 6 runs (84 atoms): 1,101 to 1,841 s each on 4 vCPUs (AMD EPYC).", "r²SCAN relaxation of the glass in the DFT code, 6 runs (84 atoms): 346 to 811 s each on 16 vCPUs (AMD EPYC, Intel Xeon).", "levels of the glass in the DFT code, once with HSE06 and twice with dielectric-dependent PBE0, 6 runs (84 atoms): 245 to 793 s each on 16 vCPUs (AMD EPYC, Intel Xeon).", "melt and quench of the insulator on the channel with PET-MAD, 10 runs (261 atoms): 665 to 2,372 s each on 16 vCPUs (AMD EPYC, Intel Xeon).", "r²SCAN relaxation of the stack in the DFT code, 10 runs (351 atoms): 612 to 1,919 s each on 16 vCPUs (Intel Xeon)."]}